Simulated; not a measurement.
{"formula": "BaPaPO2", "space_group": "P4mm", "property": "orbital make-up of the electronic states", "method": {"name": "r²SCAN, with Löwdin's projections of the states", "program": "our DFT code", "known_error": "In our tests on 61 crystals, our DFT code and VASP agreed within 0.05 eV on a centre and 1 point on a share nine times in ten, but another choice of orbitals often changes a share by 10 to 60% of itself, and typically moves a centre by 0.1 eV, or by 0.3 for an early metal's d and 0.7 for a metal's p."}, "notes": ["Our DFT code projects the states on free atoms' orbitals, made orthogonal by Löwdin's method, and our own script averages over energy, so counts and shares are approximate.", "A shell's centre is the mean energy of the middle 80% of its filled states, over all its element's atoms, and its marks are the means around their 10% and 90% points. Its count includes its share of the bonds, so a formally empty shell has one too.", "What a shell has below the lowest energy that is counted, as in the 2s bands of N, O and F, is left out, so its count can be short.", "Energies are from the valence-band top, and states are counted down to −12 eV, or −17 for Ba 5p. A shell may have gaps between its marks, so its centre is a mean and needn't be a level. Weight in a distant band can pull a mark far out, and the centre too.", "In reality the 5f states of Pa are much changed by spin–orbit coupling and by correlation, which are left out, so their figures are only a rough guide.", "The shares of the highest filled and the lowest empty state are means over any states that are degenerate with them. Those within 0.3 eV can differ, since a flatter band nearby can outweigh that state.", "The rest of the states lies in shells that aren't named, such as most elements' outer s, or in no orbital, as between the atoms. Most metals' empty p shells aren't projected on, so their neighbours' counts and shares take in part of that weight.", "The empty d shell of Ba is projected on for the shares, and not for the counts.", "The d shells of Ba and Pa are wide enough to take in part of the neighbours' states, so their weight in the filled states can be too high.", "These states are calculated without spin–orbit coupling, which would split Ba 5p.", "The remaining notes are on the crystal's structure and ground state.", "Few compounds of Pa have been made, so a missing competing phase is likelier than usual.", "Where empty 5f levels set the gap, that in r²SCAN can be far narrower than a hybrid functional's, and we haven't tested it against measurement.", "With spin–orbit coupling a gap in r²SCAN is usually too narrow, so it needn't be nearer the real one than the gap without."], "structure": {"cell": {"a": 4.386, "c": 5.601}, "sites": [["Ba", "1a", 0, 0, 0], ["Pa", "1b", 0.5, 0.5, 0.4008], ["P", "1b", 0.5, 0.5, 0.8847], ["O", "2c", 0.5, 0, 0.3527]], "relaxed_in": "r²SCAN", "starting_structure": "a calculated one from the Alexandria database"}, "values": {"filled_shells": {"Ba 5p": {"electrons_per_atom": 5.9, "centre_eV": -12.43, "lower_mark_eV": -12.7, "upper_mark_eV": -11.1}, "Pa 6d": {"electrons_per_atom": 2.0, "centre_eV": -4.1, "lower_mark_eV": -7.3, "upper_mark_eV": -1.0}, "Pa 5f": {"electrons_per_atom": 1.6, "centre_eV": -2.72, "lower_mark_eV": -4.5, "upper_mark_eV": -0.5}, "P 3p": {"electrons_per_atom": 4.1, "centre_eV": -1.0, "lower_mark_eV": -2.3, "upper_mark_eV": -0.4}, "O 2p": {"electrons_per_atom": 4.7, "centre_eV": -4.09, "lower_mark_eV": -5.3, "upper_mark_eV": -3.1}}, "shares_within_0.3_eV_of_the_valence_band_top_percent": {"P 3p": 68, "Pa 5f": 10, "Pa 6d": 8, "Ba 5d": 5, "O 2p": 4, "the rest": 5}, "shares_within_0.3_eV_of_the_conduction_band_bottom_percent": {"Pa 5f": 95, "Ba 5d": 2, "Pa 6d": 1, "the rest": 1}, "shares_of_the_highest_filled_state_percent": {"P 3p": 72, "Pa 5f": 17, "O 2p": 4, "Ba 5d": 1, "the rest": 5}, "shares_of_the_lowest_empty_state_percent": {"Pa 5f": 97, "Pa 6d": 2, "the rest": 1}}, "ground_state": {"method": "r²SCAN", "program": "our DFT code", "energy_above_hull_meV_per_atom": 39, "magnetic_order": "none"}, "notes_on_the_results": {"notes": ["The highest energy at which Ba 5p holds most of the states is −12.21 eV, and the next band begins 2.95 eV above that."]}, "run_times": {"this_property": ["Our DFT code, r²SCAN single point with density of states, 2 runs (5 atoms, 180 k-points, 1,690-point k-mesh for the density of states): 44 to 59 s each on 4 vCPUs (Intel Xeon).", "Of these, the runs added for the analysis of the shells (methods run: r²SCAN) used 3.9 vCPU-minutes.", "Of these, the runs added for the analysis of the band edges (methods run: r²SCAN) used 2.9 vCPU-minutes.", "A calculation may also rest on runs that weren't added for it."]}}